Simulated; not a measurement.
{"material": "amorphous SiO₂/largely crystalline HfO₂ with an oxide layer of 75% P and 25% Pa", "family": "dipole layers between amorphous silica and largely crystalline hafnia", "design": {"dopant": "P", "codopant": "Pa", "share": 25}, "added_cations_1e14_per_cm2": {"P": 5.44, "Pa": 1.81}, "method": "Learned potentials made this structure. NEP89 quenched the two films, and PET-MAD relaxed them, and then, with every mass set to 25 u, melted the middle of the stack at 5000 K, held it at 3200 K for 4.5 ps, cooled it to 1400 K in 9 ps and then to 100 K, and relaxed it. r²SCAN at 500 eV (PAW, Γ point, dipole correction) then relaxed it for up to 12 steps, towards 0.12 eV/Å. Atoms tagged 0 stayed where the potentials put them, and those tagged 2 moved as one body. The undoped stacks' and crystalline oxides' values were calculated beforehand in the DFT code, with the same PAW files. A threshold shift is the vacuum step of a blank, which is the same stack with a layer of HfO₂, less this stack's. In trials with P alone, no chain of bonds joined the silica to the hafnia in 3 of 16 cells. The shift of such a cell is that of two separate faces with the oxide between them, and not of a bonded gate stack.", "check_against_measurements": "This method missed its check: for six elements, differences between mean shifts were 0.32 V off, where 0.25 was allowed and predicting no change gives 0.44. That supports a large change's direction, and not its size. The other quantities are unchecked. No measured shift was compared for P. No measured shift was compared for Pa.", "limits": "There is no silicon channel, gate metal or fixed charge, and the layer was put at the interface by hand. The potentials have no explicit long-range electrostatics. PET-MAD's energies favour large dipoles more than r²SCAN's do, so it probably exaggerates differences between layers. The slab's free faces can set its gap. The melt's height is fixed by an assumed volume for each oxide, which the added thickness mostly repeats.", "note": "This is one small glass. Its step scatters from glass to glass by 0.6 to 1.2 V, depending on the layer, so only the mean of many is a prediction. A state's shares are as the DFT code divides it among the atoms, and another division would give other shares.", "zero_of_the_shifts": "The blank only adds HfO₂ to HfO₂, which should shift nothing, yet its vacuum step lies 0.26 ± 0.05 V from that of the stack with no layer, for an unknown cause. So the zero of these shifts is unsure by about that much, and those from the blank were mostly more negative than the measured ones.", "threshold_shift_of_all_cells_V": {"mean": -0.594, "standard_error": 0.094, "cells": 126, "mean_from_the_stack_with_no_layer": -0.326}, "r2SCAN": {"vacuum_step_hafnia_less_silica_eV": -1.114, "slab_gap_eV": 2.294, "highest_filled_state_shares": {"O": 0.85, "Si": 0.01, "Hf": 0.01, "P": 0.01, "Pa": 0.13}, "lowest_empty_state_shares": {"O": 0.1, "Si": 0.0, "Hf": 0.0, "P": 0.0, "Pa": 0.9}, "threshold_shift_V": -0.503, "largest_force_left_eV_per_angstrom": 0.035, "dopants": {"P": {"effective_coordination_number": 3.95, "oxygen_bond_angstrom": 1.54, "share_of_its_oxygens_on_Si": 0.12, "share_of_its_oxygens_on_Hf": 0.58}, "Pa": {"effective_coordination_number": 4.88, "oxygen_bond_angstrom": 2.153, "share_of_its_oxygens_on_Si": 0.17, "share_of_its_oxygens_on_Hf": 0.17}}, "Si_O_Si_bridges": 45, "oxygens_on_one_Si": 6, "O_O_bonds": 0}, "structure_from_the_learned_potentials": {"cell_angstrom": [10.5, 10.5, 30.0], "elements": "O O O O Si O Si O O O O O Si O O Si Si Si O Si Si O O O Si O Si O O Si O O O Si O O O O O Si Si O O Si O O O O O Si Si O O O O O O Si Si O Si O O O Si Si O O Si O O Si O O Hf Hf O O O O O O O O O Hf Hf O Hf O Hf Hf Hf Hf O O Hf O Hf O O O O O O O O Hf Hf O Hf Hf Hf O O O Hf O O O O O O Hf O Hf O O O O O O Hf Hf O O O Hf O O O O Hf Hf O O O O O O O O O O O P O O O O P P Pa O O P O O O P Pa P", "tags": "1011000011011110101110010000111011011111000100010111010000001110010100101121121211222112121112222122121112122222112222212112111112122121111222121111111111111111111111111111", "positions_angstrom": [[4.066, 8.249, 10.022], [8.443, 6.073, 7.708], [6.407, 5.212, 12.321], [5.193, 10.071, 11.746], [9.724, 2.888, 8.189], [2.887, 0.908, 7.894], [4.263, 3.494, 6.861], [10.034, 6.24, 5.698], [0.893, 9.103, 9.991], [0.692, 1.831, 11.956], [4.219, 4.968, 6.194], [10.076, 6.506, 10.001], [3.402, 1.874, 9.142], [4.653, 5.754, 10.482], [0.906, 4.492, 11.368], [7.697, 0.242, 5.719], [1.706, 3.073, 11.597], [8.454, 5.959, 6.074], [8.987, 0.958, 12.116], [2.909, 4.48, 13.914], [5.013, 5.964, 12.068], [3.634, 6.554, 8.056], [2.22, 6.694, 5.892], [9.8, 3.379, 14.194], [1.938, 1.7, 6.807], [7.77, 4.581, 5.484], [6.352, 8.117, 5.978], [4.83, 7.526, 5.834], [7.78, 5.388, 10.094], [5.838, 0.39, 10.516], [8.375, 3.458, 11.662], [3.028, 2.708, 6.105], [8.916, 8.844, 8.912], [9.048, 5.621, 9.125], [8.655, 2.882, 7.002], [9.161, 2.015, 9.516], [5.028, 7.575, 12.357], [3.881, 5.438, 13.046], [2.379, 2.423, 10.275], [8.39, 2.028, 10.972], [7.491, 9.409, 8.362], [9.236, 10.458, 5.275], [0.541, 7.594, 7.793], [1.232, 8.804, 11.567], [6.641, 9.567, 5.246], [3.904, 3.24, 8.454], [10.012, 4.357, 8.824], [6.64, 9.819, 9.639], [6.643, 8.289, 7.561], [3.666, 6.716, 9.631], [7.871, 5.0, 11.684], [2.748, 9.129, 12.018], [7.672, 0.173, 7.353], [0.872, 7.283, 12.015], [0.144, 10.117, 7.56], [0.609, 8.67, 5.391], [5.844, 3.1, 6.69], [0.024, 8.908, 8.641], [0.727, 7.261, 6.192], [7.322, 1.73, 5.167], [0.849, 6.066, 10.908], [2.654, 3.223, 12.866], [2.176, 6.322, 10.06], [1.306, 0.767, 5.635], [0.179, 10.134, 5.93], [4.271, 8.759, 11.566], [0.671, 2.4, 7.608], [8.956, 5.815, 12.528], [3.73, 6.478, 6.459], [7.495, 7.1, 5.432], [4.599, 1.046, 9.762], [7.357, 3.101, 6.073], [2.238, 7.51, 18.702], [0.583, 5.268, 16.842], [7.337, 7.157, 24.405], [1.224, 3.585, 20.826], [10.117, 8.647, 21.173], [8.485, 1.908, 24.833], [9.152, 9.85, 15.74], [8.811, 3.659, 23.02], [10.259, 1.99, 21.198], [7.696, 3.947, 20.364], [3.235, 5.404, 24.831], [0.838, 3.655, 22.827], [0.798, 8.907, 24.786], [0.939, 0.389, 20.639], [8.868, 8.436, 19.69], [8.486, 8.906, 24.833], [8.938, 5.058, 19.478], [6.086, 3.66, 22.821], [3.304, 9.221, 19.218], [5.798, 3.694, 20.61], [1.24, 7.043, 20.755], [7.338, 3.657, 24.407], [3.241, 8.911, 24.83], [6.045, 8.909, 24.774], [4.677, 8.91, 23.3], [3.621, 3.978, 15.24], [9.929, 8.908, 23.311], [3.24, 1.908, 24.829], [5.18, 7.858, 18.734], [3.557, 3.657, 23.012], [7.728, 6.701, 19.795], [2.098, 9.012, 20.826], [1.697, 10.497, 18.678], [3.561, 7.158, 23.02], [1.522, 5.271, 14.176], [4.676, 1.909, 23.3], [7.34, 0.156, 24.406], [0.796, 1.909, 24.788], [9.928, 1.908, 23.312], [2.09, 3.656, 24.41], [6.031, 0.182, 20.675], [4.998, 3.599, 18.908], [8.81, 7.161, 23.015], [6.04, 5.408, 24.777], [2.09, 7.157, 24.411], [6.087, 7.156, 22.819], [0.839, 7.16, 22.826], [2.213, 5.347, 20.816], [3.56, 0.16, 23.013], [7.27, 8.207, 16.206], [7.717, 5.096, 15.214], [2.095, 0.157, 24.412], [2.226, 1.898, 20.633], [5.924, 7.317, 20.584], [10.135, 5.297, 21.183], [5.099, 1.875, 21.218], [5.068, 10.415, 18.964], [0.793, 5.412, 24.778], [5.291, 10.414, 15.705], [8.483, 5.41, 24.83], [4.674, 5.407, 23.302], [4.543, 3.622, 16.993], [6.044, 1.91, 24.774], [4.733, 8.961, 21.106], [1.083, 8.976, 16.421], [5.85, 9.207, 17.367], [7.27, 9.009, 20.742], [8.813, 0.157, 23.021], [0.839, 0.156, 22.831], [6.088, 0.157, 22.82], [0.751, 7.274, 17.421], [9.924, 5.411, 23.306], [0.296, 9.847, 12.394], [7.496, 1.355, 19.708], [0.856, 2.713, 16.711], [5.113, 5.538, 21.121], [5.761, 5.404, 16.84], [2.64, 0.398, 15.338], [8.158, 4.813, 17.61], [3.703, 9.493, 17.119], [6.856, 1.567, 10.88], [7.604, 9.957, 18.185], [9.607, 7.368, 15.409], [8.436, 0.704, 18.693], [2.585, 4.148, 17.873], [3.985, 1.611, 16.995], [10.347, 6.838, 19.225], [9.572, 10.449, 19.478], [3.888, 0.308, 16.219], [7.057, 4.636, 16.511], [0.621, 0.456, 16.428], [0.292, 3.9, 18.889], [6.529, 3.182, 16.444], [8.778, 8.443, 16.142], [0.061, 0.919, 14.24], [9.11, 1.473, 17.606], [9.35, 8.199, 17.611], [10.394, 0.796, 12.76], [9.848, 5.201, 14.442], [1.135, 3.963, 17.543]]}, "structure_after_r2SCAN": {"cell_angstrom": [10.5, 10.5, 30.0], "elements": "O O O O Si O Si O O O O O Si O O Si Si Si O Si Si O O O Si O Si O O Si O O O Si O O O O O Si Si O O Si O O O O O Si Si O O O O O O Si Si O Si O O O Si Si O O Si O O Si O O Hf Hf O O O O O O O O O Hf Hf O Hf O Hf Hf Hf Hf O O Hf O Hf O O O O O O O O Hf Hf O Hf Hf Hf O O O Hf O O O O O O Hf O Hf O O O O O O Hf Hf O O O Hf O O O O Hf Hf O O O O O O O O O O O P O O O O P P Pa O O P O O O P Pa P", "tags": "1011000011011110101110010000111011011111000100010111010000001110010100101121121211222112121112222122121112122222112222212112111112122121111222121111111111111111111111111111", "positions_angstrom": [[3.977, 8.242, 10.043], [8.443, 6.073, 7.708], [6.414, 5.296, 12.332], [5.148, 10.067, 11.732], [9.724, 2.888, 8.189], [2.887, 0.908, 7.894], [4.263, 3.494, 6.861], [10.034, 6.24, 5.698], [0.88, 9.098, 9.996], [0.803, 1.663, 11.946], [4.219, 4.968, 6.194], [10.074, 6.503, 9.998], [3.397, 1.875, 9.141], [4.634, 5.767, 10.508], [0.864, 4.438, 11.345], [7.697, 0.242, 5.719], [1.678, 3.025, 11.6], [8.454, 5.959, 6.074], [8.992, 1.009, 12.11], [2.889, 4.455, 13.912], [4.989, 5.986, 12.093], [3.634, 6.554, 8.056], [2.22, 6.694, 5.892], [10.119, 3.32, 13.77], [1.938, 1.7, 6.807], [7.77, 4.581, 5.484], [6.352, 8.117, 5.978], [4.83, 7.526, 5.834], [7.768, 5.423, 10.08], [5.819, 0.371, 10.509], [8.287, 3.474, 11.629], [3.028, 2.708, 6.105], [8.914, 8.842, 8.908], [9.047, 5.623, 9.122], [8.655, 2.882, 7.002], [9.16, 2.024, 9.518], [4.935, 7.591, 12.388], [3.927, 5.389, 13.104], [2.373, 2.431, 10.262], [8.363, 2.042, 10.958], [7.491, 9.409, 8.362], [9.236, 10.458, 5.275], [0.541, 7.594, 7.793], [1.188, 8.786, 11.575], [6.641, 9.567, 5.246], [3.904, 3.24, 8.454], [10.012, 4.357, 8.824], [6.623, 9.797, 9.636], [6.643, 8.289, 7.561], [3.637, 6.7, 9.635], [7.85, 5.031, 11.664], [2.686, 9.174, 12.038], [7.672, 0.173, 7.353], [0.896, 7.244, 11.994], [0.144, 10.117, 7.56], [0.609, 8.67, 5.391], [5.844, 3.1, 6.69], [0.024, 8.908, 8.641], [0.727, 7.261, 6.192], [7.322, 1.73, 5.167], [0.84, 6.021, 10.894], [2.638, 3.22, 12.85], [2.158, 6.236, 10.026], [1.306, 0.767, 5.635], [0.179, 10.134, 5.93], [4.198, 8.773, 11.578], [0.671, 2.4, 7.608], [8.971, 5.789, 12.521], [3.73, 6.478, 6.459], [7.495, 7.1, 5.432], [4.601, 1.047, 9.742], [7.357, 3.101, 6.073], [2.088, 7.351, 18.639], [0.525, 5.066, 16.79], [7.193, 7.008, 24.352], [1.099, 3.452, 20.775], [9.957, 8.445, 21.121], [8.341, 1.758, 24.78], [9.049, 9.628, 15.603], [8.667, 3.509, 22.967], [10.118, 1.857, 21.144], [7.582, 3.786, 20.366], [3.09, 5.254, 24.778], [0.693, 3.505, 22.774], [0.654, 8.757, 24.733], [0.776, 0.268, 20.567], [8.706, 8.265, 19.65], [8.342, 8.756, 24.78], [8.787, 4.889, 19.435], [5.941, 3.51, 22.767], [3.154, 9.046, 19.144], [5.676, 3.541, 20.571], [1.069, 6.888, 20.695], [7.193, 3.508, 24.354], [3.096, 8.762, 24.776], [5.9, 8.759, 24.721], [4.532, 8.76, 23.247], [3.506, 3.883, 15.256], [9.784, 8.758, 23.258], [3.095, 1.758, 24.776], [5.009, 7.686, 18.676], [3.412, 3.508, 22.959], [7.568, 6.535, 19.72], [1.923, 8.915, 20.723], [1.453, 10.375, 18.522], [3.417, 7.009, 22.967], [1.538, 5.312, 14.173], [4.532, 1.76, 23.246], [7.196, 0.007, 24.353], [0.651, 1.76, 24.735], [9.784, 1.759, 23.259], [1.946, 3.507, 24.357], [5.868, 0.016, 20.622], [4.924, 3.632, 18.844], [8.665, 7.011, 22.962], [5.896, 5.259, 24.724], [1.946, 7.008, 24.358], [5.943, 7.007, 22.765], [0.695, 7.011, 22.773], [2.075, 5.216, 20.767], [3.416, 0.011, 22.96], [7.165, 8.016, 16.202], [7.851, 4.518, 15.15], [1.95, 0.008, 24.358], [2.074, 1.748, 20.522], [5.774, 7.149, 20.53], [10.01, 5.158, 21.125], [4.95, 1.723, 21.148], [4.912, 10.244, 18.911], [0.648, 5.262, 24.725], [5.167, 10.214, 15.642], [8.338, 5.261, 24.776], [4.529, 5.258, 23.249], [4.47, 3.44, 16.951], [5.9, 1.761, 24.72], [4.571, 8.798, 21.044], [0.991, 8.778, 16.343], [5.709, 9.028, 17.322], [7.106, 8.841, 20.695], [8.668, 0.008, 22.967], [0.694, 0.007, 22.778], [5.943, 0.007, 22.767], [0.609, 7.082, 17.35], [9.78, 5.261, 23.252], [0.184, 9.772, 12.403], [7.305, 1.215, 19.616], [0.712, 2.517, 16.67], [4.98, 5.38, 21.09], [5.782, 5.119, 16.564], [2.524, 0.262, 15.314], [8.066, 4.559, 17.582], [3.562, 9.342, 17.068], [6.848, 1.536, 10.87], [7.451, 9.78, 18.149], [9.474, 7.094, 15.498], [8.276, 0.526, 18.663], [2.471, 3.872, 17.884], [3.922, 1.443, 16.946], [10.19, 6.662, 19.14], [9.368, 10.297, 19.52], [3.781, 0.147, 16.166], [7.051, 4.262, 16.43], [0.494, 0.242, 16.403], [0.154, 3.727, 18.845], [6.468, 2.834, 16.51], [8.666, 8.266, 16.12], [-0.01, 0.836, 14.25], [9.01, 1.232, 17.569], [9.276, 8.162, 17.587], [10.375, 0.753, 12.759], [9.888, 5.043, 14.355], [1.025, 3.75, 17.515]]}, "run_times": ["melt and quench of 2 cells with the learned potential PET-MAD, 64 runs (172 atoms): 2,131 to 17,304 s each on 4 vCPUs (AMD EPYC, Intel Xeon).", "r²SCAN relaxation, 128 runs (172 atoms): 285 to 2,963 s each on 16 vCPUs (AMD EPYC, Intel Xeon).", "HSE06 single point, 4 runs (172 atoms): 396 to 627 s each on 16 vCPUs (AMD EPYC)."]}